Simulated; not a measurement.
{"series": "The residual resistivity of Al3Ti (D022) as it loses its order", "what_changes": "the long-range chemical order, and lastly the lattice", "about": "These values are gathered from the members' own records, and the series may have further members that aren't given here. A pair of members is compared in the methods that have both. The methods disagree on it if two put it in opposite orders, each by more than any stated margin, and it's otherwise too close to tell if one is within that margin. Signs are counted likewise. A percentage is null where the mean size is within the margin. Agreement between methods doesn't show that they're right.", "quantities": [{"quantity": "the residual resistivity, in µΩ·cm", "methods_and_checks": ["The Kubo–Greenwood formula on plane-wave DFT in VASP, with our own extrapolation from an added scattering rate η to none, in three random supercells of about 200 sites, with their atoms at rest after relaxations by a learned potential and then PBEsol. The cells' scatter leaves a value unsure by several per cent or more, in all the methods alike, so close members' order is unsure. We didn't calculate whether a crystal would hold so much disorder. We compared about 680 of our results with about 3 defects for each 100 sites, in PBEsol, with the dilute limit by another method and program, which they needn't match exactly. In hosts with ample carriers, about 530 defects with no spin gave a median of 0.99 times that limit, with four fifths between 0.78 and 1.22 times, and all between 0.3 and 2.5. Another 70 weak scatterers, whose limit is under 5 µΩ·cm, gave 0.8 to 2.3 times, and 34 that were run with spin 0.2 to 1.9. In semimetals and other hosts with few carriers, 46 gave 0.1 to 3.3 times. That leaves out the cases that we call unresolved and ten whose guests lay in another place, and no larger amount was compared. The functionals share these errors, so their spread is no bound on them. This method narrowly passed its lab check on crystals. r²SCAN (or PBEsol, for three with moments) was off by a factor of 1.32 on average, where our limit for passing is 1.35, against the measured residual resistivities of 21 crystals with 2 to 26% of vacancies or solutes. It gave 0.6 to 1.3 times the measured value, but 3.5 times for one nitride whose perfect crystal is unstable. It put in the right order all ten pairs that differ only in amount, and whose measured values differ by over 20%. None had interstitials or exchanged atoms, and none was of NiAl, TiN, Ru, Mo, Rh or Ir."], "members": [{"member": "an order of 0.89", "note": "Its moments began parallel, and its electrons' spins never flip. Unaligned moments or spin–orbit coupling could raise the value. r²SCAN tends to overestimate metals' moments.", "PBEsol": 104.0, "r²SCAN": 101.0, "LDA": 106.0}, {"member": "an order of 0.75", "note": "Its moments began parallel, and its electrons' spins never flip. Unaligned moments or spin–orbit coupling could raise the value. r²SCAN tends to overestimate metals' moments.", "PBEsol": 160.0, "r²SCAN": 159.0, "LDA": 162.0}, {"member": "an order of 0.50", "note": "Its moments began parallel, and its electrons' spins never flip. Unaligned moments or spin–orbit coupling could raise the value. r²SCAN tends to overestimate metals' moments. A cell changed its shape by 5%, which a film's surroundings might not allow.", "PBEsol": 145.0, "r²SCAN": 147.0, "LDA": 145.0}, {"member": "an order of 0.00", "note": "Its moments began parallel, and its electrons' spins never flip. Unaligned moments or spin–orbit coupling could raise the value. r²SCAN tends to overestimate metals' moments. A cell changed its shape by 8%, which a film's surroundings might not allow. So it may no longer have the named structure.", "PBEsol": 113.0, "r²SCAN": 116.0, "LDA": 113.0}], "agreement": {"margin": 2.0, "all methods": {"on_each_member's_sign": {"agree": 4, "disagree": 0}, "on_each_pair's_order": {"agree": 6, "disagree": 0}}, "r²SCAN against PBEsol": {"on_each_member's_sign": {"agree": 4, "disagree": 0}, "on_each_pair's_order": {"agree": 6, "disagree": 0}, "mean_difference": 0.25, "mean_absolute_difference_as_percent_of_the_mean_size": 1.7, "mean_absolute_difference_in_changes_between_members_as_percent_of_their_mean_size": 10.5}, "LDA against PBEsol": {"on_each_member's_sign": {"agree": 4, "disagree": 0}, "on_each_pair's_order": {"agree": 6, "disagree": 0}, "mean_difference": 1.0, "mean_absolute_difference_as_percent_of_the_mean_size": 0.8, "mean_absolute_difference_in_changes_between_members_as_percent_of_their_mean_size": 4.0}}}]}